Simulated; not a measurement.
{"formula": "SrBiS2F", "space_group": "P4/nmm", "property": "Seebeck coefficient against doping and temperature", "of": {"carriers": "electrons"}, "method": {"name": "Boltzmann equation at a constant relaxation time, on HSE06's bands with spin–orbit coupling, as our own script fitted them to its levels and r²SCAN's", "program": "The DFT code and BoltzTraP2 26.3.1", "known_error": "In our tests on 16 doped crystals with gaps under 1 eV in r²SCAN, it missed 66 measured coefficients by 20 μV/K in the median, and nine in ten by under 70. Our checks add no k-points between the lines that a note describes, so a value can occasionally be off by several times what they show, above all where many bands cross near an edge, as in a supercell."}, "notes": ["The undoped values hang on the gap, and the coefficient above all on the assumption that electrons and holes have the same relaxation time. At 300 K they hold only for a perfect crystal, since a real one's defects can outnumber so few carriers.", "Each mass is that of one parabolic band with as many electrons and the same conductivity or Seebeck coefficient. Those are of the electrons alone, and count the undoped crystal's own among them.", "While one sign of carrier conducts, the coefficient depends on how the relaxation time changes with energy, and not on its length. The second set of values has scattering in proportion to the density of states, which in doped crystals missed measurements by more, nearly always falling short, and sometimes had the wrong sign.", "The highest power factor is sought among the dopings of 10¹⁷ to 10²¹ per cm³ that give the coefficient the carriers' own sign, and leave the Fermi level within 0.5 eV of the gap.", "Doping only moves the Fermi level in the static crystal's bands, which is crude at 10²¹ per cm³. Phonon drag and polarons are left out, and whether the crystal can be so doped or so heated isn't calculated.", "The remaining notes are on the crystal's structure and ground state.", "The ground state's two gaps alone don't show whether spin–orbit coupling has inverted the bands.", "Without spin–orbit coupling, the gap in r²SCAN+rVV10 of a compound of Pb, Bi or Po can be far wider than the real one, as it is in PbTe and Bi₂Te₃.", "With spin–orbit coupling a gap in r²SCAN+rVV10 is usually too narrow, unless the bands are inverted, so it needn't be nearer the real one than the gap without."], "caution": "Some of these results are doubtful; see the notes after them.", "structure": {"origin_choice": 2, "cell": {"a": 4.03, "c": 13.905}, "sites": [["Sr", "2c", 0.25, 0.25, 0.1031], ["Bi", "2c", 0.25, 0.25, 0.6315], ["S", "2c", 0.25, 0.25, 0.3891], ["S", "2c", 0.25, 0.25, 0.81], ["F", "2a", 0.75, 0.25, 0]], "relaxed_in": "r²SCAN+rVV10", "starting_structure": "a measured one from the Crystallography Open Database"}, "values": {"net_doping_per_cm3": [1e+18, 1e+19, 1e+20, 1e+21], "seebeck_coefficient_microvolt_per_K": {"300 K": [-481, -283, -96, -16], "600 K": [-529, -344, -148, -34], "900 K": [-234, -362, -184, -54]}, "seebeck_coefficient_with_scattering_by_density_of_states_microvolt_per_K": {"300 K": [-482, -286, -102, 0], "600 K": [-530, -340, -138, -2], "900 K": [-304, -352, -162, -7]}, "seebeck_coefficient_by_axis_microvolt_per_K": {"a": {"300 K": [-481, -283, -96, -16], "600 K": [-529, -344, -148, -34], "900 K": [-234, -362, -184, -54]}, "c": {"300 K": [null, null, null, null], "600 K": [null, null, null, null], "900 K": [null, null, null, null]}}, "conductivity_over_relaxation_time_1e18_per_ohm_m_s": {"300 K": [0.14, 1.4, 12, 84], "600 K": [0.13, 1.3, 12, 84], "900 K": [0.36, 1.3, 12, 84]}, "conductivity_over_relaxation_time_by_axis_1e18_per_ohm_m_s": {"a": {"300 K": [0.21, 2.0, 19, 130], "600 K": [0.2, 1.9, 19, 130], "900 K": [0.55, 1.9, 18, 130]}, "c": {"300 K": [null, null, null, null], "600 K": [null, null, null, null], "900 K": [null, null, null, null]}}, "undoped_seebeck_coefficient_microvolt_per_K": {"300 K": -281, "600 K": -153, "900 K": -121}, "undoped_seebeck_coefficient_with_scattering_by_density_of_states_microvolt_per_K": {"300 K": -579, "600 K": -296, "900 K": -219}, "undoped_seebeck_coefficient_by_axis_microvolt_per_K": {"a": {"300 K": -282, "600 K": -153, "900 K": -121}, "c": {"300 K": null, "600 K": null, "900 K": null}}, "undoped_conductivity_over_relaxation_time_1e18_per_ohm_m_s": {"300 K": 1.4e-05, "600 K": 0.024, "900 K": 0.33}, "undoped_conductivity_over_relaxation_time_by_axis_1e18_per_ohm_m_s": {"a": {"300 K": 2.1e-05, "600 K": 0.036, "900 K": 0.49}, "c": {"300 K": null, "600 K": null, "900 K": null}}, "undoped_carriers_of_each_sign_per_cm3": {"300 K": 64000000000000.0, "600 K": 1.1e+17, "900 K": 1.7e+18}, "fermi_level_above_the_conduction_band_bottom_eV": {"300 K": [-0.09, -0.03, 0.07, 0.5], "600 K": [-0.22, -0.1, 0.05, 0.49], "900 K": [-0.3, -0.18, 0.02, 0.48]}, "conductivity_mass_in_electron_masses": {"300 K": [0.2, 0.21, 0.23, 0.33], "600 K": [0.22, 0.22, 0.23, 0.33], "900 K": [0.23, 0.23, 0.24, 0.34]}, "seebeck_mass_in_electron_masses": {"300 K": [0.91, 0.89, 0.73, 0.54], "600 K": [0.73, 0.72, 0.65, 0.58], "900 K": [0.65, 0.64, 0.6, 0.61]}, "highest_power_factor_over_relaxation_time_1e10_W_per_m_K2_s": {"300 K": 15, "600 K": 28, "900 K": 40}, "doping_at_that_power_factor_per_cm3": {"300 K": 4e+19, "600 K": 8e+19, "900 K": 1e+20}, "seebeck_coefficient_at_that_power_factor_microvolt_per_K": {"300 K": -173, "600 K": -171, "900 K": -168}, "gap_of_these_bands_eV": 0.7}, "ground_state": {"method": "r²SCAN+rVV10", "program": "dft", "energy_above_hull_meV_per_atom": 0, "magnetic_order": "none"}, "notes_on_the_results": {"notes": ["The bands are r²SCAN's, corrected by a fit to HSE06's own levels at 53 k-points. Near the edges the fit misses a point that is left out of it by about 3 meV, on average.", "The bands have a gap of 0.70 eV, against a gap of 0.51 eV in r²SCAN with spin–orbit coupling. HSE06 was made self-consistent on a thin k-mesh, which can widen a narrow gap by about 0.05 eV.", "The sums count the calculated bands' states within 1.2 eV of the band edges, with BoltzTraP2's limit on the Fermi function's argument (fd._FD_XMAX) set to 60. For the second set, our script finds the mean squared velocity at each energy in bins of 0.005 meV, on up to eight randomly shifted k-meshes.", "BoltzTraP2 interpolated the bands from 281 k-points that symmetry leaves distinct, and misses further points near the edges by about 3 meV. The crystal's lattice planes lie up to 13.9 Å apart, so each k-point near a band edge was put on a line of 12 across the zone, at right angles to those planes. As a check, the sums were repeated with lines of half as many, and with a Fourier series that is smoother from one line to the next, each time with other random shifts. That changes the given tables of Seebeck coefficients and conductivities by 5% or less, with a coefficient's size taken as at least 86 μV/K and at most 500. Any that it changes by over 5%, or doesn't give, is null, as is an axis's coefficient wherever its conductivity is. So is any mass or power factor that rests on one, or itself changes by over 10%, or whose best doping isn't settled. The values along an axis are null wherever it conducts under 2% as well as the best, since the fit's errors of a few meV can exceed the bands' own dispersion along it.", "The undoped crystal's own electrons and holes change the coefficient by 10 μV/K or more up to 10¹⁸ per cm³ at 600 K and up to 10¹⁹ at 900 K, and the second set's often at heavier doping and lower temperature too. Those values hang on the gap, and on giving electrons and holes the same relaxation time.", "The values without an axis are for grains of all orientations side by side. It can conduct under 5% as well along c as it does at best, so the coefficient there is of little use, and a few carriers of the other sign can set it."]}, "run_times": {"this_property": ["r²SCAN single point, 2 runs (10 atoms): 7 s (36 k-points) and 11 s (243 k-points) on 4 vCPUs (AMD EPYC).", "r²SCAN single point with band energies, 5 runs (10 atoms, 36 k-points): from 6 s (bands at 8 k-points) to 10 s (bands at 41 k-points) on 4 vCPUs (AMD EPYC), summing to 38 s.", "r²SCAN+SOC single point with band energies, 5 runs (10 atoms, 36 k-points): from 14 s (bands at 30 k-points) to 26 s (bands at 102 k-points) on 16 vCPUs, summing to 96 s.", "r²SCAN+SOC single point with band energies (10 atoms, 36 k-points, bands at 6 k-points): 16 s on 4 vCPUs (AMD EPYC).", "Gaussian-process model of a hybrid's correction to the bands, 3 runs: 1 to 2 s each on 4 vCPUs (AMD EPYC), summing to 4 s.", "HSE06+SOC single point with band energies, 2 runs (10 atoms, 16 k-points, light settings): 2.5 min (bands at 20 k-points) and 2.5 min (bands at 27 k-points) on 16 vCPUs (AMD EPYC).", "BoltzTraP2, band interpolation and Boltzmann transport, 3 runs (10 atoms, 7 bands): from 20 s to 28 s (both of those: 281 irreducible k-points) on 4 vCPUs (AMD EPYC), summing to 73 s.", "Together these used 1.9 vCPU-hours."]}}